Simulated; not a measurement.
{"formula": "HfAl2", "space_group": "P6_3/mmc", "property": "relaxed structure and ground state", "method": {"name": "LAK", "program": "VASP 6.6.1", "in_general": "The crystal is relaxed with density functional theory in VASP, a plane-wave PAW code, using LAK, a meta-GGA functional, with spin. DFT starts from a learned potential's guess (PET-MAD or PET-OMat) where that lies near the starting structure, and from the starting structure too where the guess goes far. A few collinear magnetic orders are tried wherever a moment survives, and the relaxation keeps the starting symmetry unless such an order lowers it. All this is at 0 K, for perfectly ordered crystals, without zero-point energy, spin–orbit coupling, a Hubbard U or long-range dispersion forces. VASP gives the energies, forces and stresses, and our own optimiser moves the atoms and the cell, with the stress corrected for the finite cutoff."}, "structure": {"cell": {"a": 5.257, "c": 8.7}, "sites": [["Hf", "4f", "1/3", "2/3", 0.0642], ["Al", "2a", 0, 0, 0], ["Al", "6h", 0.8293, 0.6586, 0.25]], "relaxed_in": "LAK", "starting_structure": "a calculated one from the Materials Project", "before_relaxation": {"space_group": "P6_3/mmc", "cell": {"a": 5.221, "c": 8.656}, "sites": [["Hf", "4f", "1/3", "2/3", 0.0648], ["Al", "2a", 0, 0, 0], ["Al", "6h", 0.8293, 0.6586, 0.25]]}}, "values": {"volume_Å3_per_atom": 17.35, "density_g_per_cm3": 7.42, "formation_energy_eV_per_atom": -0.525, "band_gap_eV": 0.0, "magnetic_order": "none"}, "notes_on_the_results": {"notes": ["Relaxed HfAl₂: space group P6_3/mmc, 12 atoms in the primitive cell, 17.35 Å³ per atom, 7.42 g/cm³", "Neighbours: Hf has 12 Al (9 at 3.09 and 3 at 3.11 Å) and 4 Hf at 3.23 Å. Al1 has 6 Al at 2.67 Å and 6 Hf at 3.09 Å [icosahedron]. Al2 has 6 Al (2 at 2.56, 2 at 2.67 and 2 at 2.69 Å) and 6 Hf (4 at 3.09 and 2 at 3.11 Å) [icosahedron].", "Formation energy: −0.525 eV per atom, from hcp Hf (space group P6_3/mmc) and fcc Al (space group Fm-3m).", "Magnetism: no moments. No lower state came from starting with parallel spins.", "Band gap (LAK): none, as the valence and conduction bands overlap, by at least 0.53 eV. The density of states at the Fermi level, averaged over about 0.1 eV, is 0.26 per eV per atom."]}, "run_times": {"this_calculation": ["VASP, LAK single point, 4 runs (12 atoms): from 92 s (144 k-points, light settings) to 29 min (144 k-points, spin-polarised, light settings) on 4 vCPUs (AMD EPYC), summing to 50 min.", "The learned potential PET-OMat, finite-difference Hessian to precondition DFT's relaxation, 2 runs (12 atoms): 9 to 10 s each on 4 vCPUs (Intel Xeon).", "VASP, LAK relaxation, 2 runs (12 atoms, 4 steps): 3.0 min (320 k-points) and 3.5 min (144 k-points) on 16 vCPUs (Intel Xeon).", "VASP, LAK single point with band energies (12 atoms, 320 k-points, bands at 264 k-points): 6.5 min on 16 vCPUs (Intel Xeon).", "Together these used 6.8 vCPU-hours."]}}